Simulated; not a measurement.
{"formula": "Sr2NiTeO6", "space_group": "C2/m", "property": "vacancy", "of": {"defect": "Ni vacancy", "charge": 0}, "method": {"name": "r²SCAN+U (U = 2.4 eV on Ni) supercell, relaxed in a fixed cell", "program": "dft", "known_error": ""}, "notes": ["It is in an antiferromagnetic supercell of 80 atoms that repeats every 11.2 Å.", "With a U, the energy of elemental Ni has a shift that is fitted to measured formation enthalpies.", "In the compound the chemical potential of Ni is at most its element's, and wherever it is lower, the vacancy costs less by as much.", "Only the neutral defect was calculated, though in a crystal with a gap a charged one may cost less.", "The values leave out spin–orbit coupling.", "The remaining notes are on the crystal's structure and ground state.", "In our tests on oxides of divalent Mn or Ni, the gap in r²SCAN with a U was mostly too narrow, by up to 1.8 eV.", "r²SCAN+U can choose the wrong magnetic order, or give one to a crystal that really has none."], "structure": {"cell": {"a": 9.681, "b": 5.584, "c": 5.649, "beta": 125.54}, "sites": [["Sr", "4i", 0.2503, 0, 0.7475], ["Ni", "2a", 0, 0, 0], ["Te", "2d", 0, 0.5, 0.5], ["O", "4i", 0.2595, 0, 0.2026], ["O", "8j", 0.0302, 0.2581, 0.2915]], "relaxed_in": "r²SCAN+U (U = 2.4 eV on Ni)", "starting_structure": "a calculated one from the Materials Project"}, "values": {"formation_energy_with_its_atom_put_in_its_element_eV": 5.19, "element_as": "Ni's fitted energy", "change_of_net_moment_muB": null}, "ground_state": {"method": "r²SCAN+U", "program": "dft", "energy_above_hull_meV_per_atom": 0, "magnetic_order": "antiferromagnetic"}, "notes_on_the_results": {"notes": ["Relaxing moves the nearest atoms: 6 O by 0.07 Å outwards on average.", "It has a net moment of 2.62 μB. This cell's electrons don't divide between the spins in whole numbers, as a lone defect's would, so its moment is unsure. The crystal's gap in r²SCAN+U is 2.96 eV, and the vacancy leaves 2.0 holes in the valence band or near it. Electrons or holes crowd the band of so small a cell, and an estimate of that, 0.17 eV, has been taken off the energy. Even so, the vacancy's energy can lie 0.5 eV from a lone one's.", "If Ni's charge in the crystal is +2, as was assumed, its vacancy leaves two holes. A U can hold them on single atoms, so relaxations were started with them on chosen atoms, and with none chosen. In the lowest, no single atom with a U takes up much of them. Of the three starts, one ended in that state. The start on 2 Ni at 5.6 Å ended with them on no single atom with a U, 0.06 eV higher, and with a net moment of 1.1 μB in the cell against the lowest's 2.3. The start on 1 Ni at 5.6 Å and 1 Ni at 7.9 Å ended with them on no single atom with a U, 0.05 eV higher, and with a net moment of 1.2 μB in the cell against the lowest's 2.3. No start put a lone hole on a single anion. Other placements may be lower.", "The vacancy is set against the supercell relaxed without it, which lies 0.02 eV under the undistorted crystal. A learned potential (PET-OMat) gave DFT its first guess. It finds the crystal itself ready to distort, as DFT does, so it didn't look for other minima, and one may be lower. Two further starting structures for DFT had a new bond between two of the vacancy's anions. Those gave no clearly lower form."]}, "run_times": {"this_property": ["The learned potential PET-OMat, relaxations of a supercell with a vacancy (79 atoms, 1 defect position): 61 s on 16 vCPUs (AMD EPYC).", "r²SCAN+U relaxation in a fixed cell, 10 runs (9 k-points, spin-polarised): from 63 s to 7.5 min (both of those: 79 atoms, 11 steps) on 16 vCPUs, summing to 37 min.", "r²SCAN+U single point, 4 runs (spin-polarised): from 8 s (20 atoms, 36 k-points) to 88 s (79 atoms, 16 k-points) on 16 vCPUs, summing to 2.4 min.", "Together these used 11 vCPU-hours.", "Its runs, timed or not, include those on the perfect crystal, but not any shared ones behind its element's energy."]}}